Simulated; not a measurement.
{"formula": "Ba2GaN", "space_group": "Pnma", "property": "band gap", "method": {"name": "HSE06, without phonons or spin–orbit coupling", "program": "dft", "known_error": "In our tests HSE06 closed several narrow gaps, of up to 0.3 eV, and an optical one of 0.75 eV. A zero can also be false where the real crystal has a lower symmetry."}, "notes": ["The calculation keeps the crystal's symmetry, so it could miss a gap that needs orbitals or charges to order, or atoms to pair."], "structure": {"cell": {"a": 7.659, "b": 5.71, "c": 10.379}, "sites": [["Ba", "4c", 0.036, 0.25, 0.2096], ["Ba", "4c", 0.1553, 0.25, 0.5731], ["Ga", "4c", 0.2181, 0.25, 0.91], ["N", "4c", 0.3416, 0.25, 0.0682]], "relaxed_in": "r²SCAN+rVV10", "starting_structure": "a calculated one from the Alexandria database"}, "values": {"band_gap_eV": 0.0}, "ground_state": {"method": "r²SCAN+rVV10", "program": "dft", "energy_above_hull_meV_per_atom": 22, "band_gap_eV": 0.0, "magnetic_order": "none"}, "run_times": {"this_property": ["HSE06 single point with band energies (16 atoms, 54 k-points, bands at 12 k-points): 35 s on 32 vCPUs (AMD EPYC)."]}}